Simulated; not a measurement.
{"formula": "Sr2TiO(AsO4)2", "space_group": "Cc", "property": "refractive index and optical absorption", "method": {"name": "r²SCAN by independent particles, moved to HSE06's gap, without excitons, local fields, phonons or spin–orbit coupling", "program": "dft", "known_error": "In our tests on 54 crystals with direct gaps over 1.2 eV, it missed the refractive index measured below the gap by 3% on average, while Abbe numbers were about a quarter too high, and absorption near the edge was often only half the measured."}, "notes": ["The onsets share the error of HSE06's gap. In our tests on 35 oxides of early transition metals to which it gave over 4 eV, HSE06's gap was always wider than the measured one, mostly an edge of absorption, by 1.0 eV on average.", "The remaining notes are on the crystal's structure and ground state.", "In a wide-gap oxide of Ti, V, Nb, Ta, Mo or W, the gap in r²SCAN is typically 0 to 15% below the measured edge of absorption, by our tests."], "structure": {"cell": {"a": 7.547, "b": 16.339, "c": 6.905, "beta": 120.26}, "sites": [["Sr", "4a", 0, 0.0478, 0], ["Sr", "4a", 0.0022, 0.3757, 0.5009], ["Ti", "4a", 0.2312, 0.2466, 0.232], ["As", "4a", 0.0016, 0.1611, 0.5021], ["As", "4a", 0.0012, 0.4241, 0.0013], ["O", "4a", 0.004, 0.211, 0.0076], ["O", "4a", 0.1171, 0.1016, 0.7302], ["O", "4a", 0.1387, 0.3621, 0.2304], ["O", "4a", 0.1701, 0.2253, 0.4808], ["O", "4a", 0.1723, 0.4813, 0.9796], ["O", "4a", 0.3305, 0.0198, 0.5262], ["O", "4a", 0.3347, 0.2732, 0.02], ["O", "4a", 0.3663, 0.1369, 0.2704], ["O", "4a", 0.3856, 0.3991, 0.7755]], "relaxed_in": "r²SCAN", "starting_structure": "a guess, made by putting other elements into another crystal's structure, and relaxing or resizing it with learned potentials"}, "values": {"refractive_index_at_long_wavelengths": 1.86, "electronic_permittivity": 3.46, "refractive_index_at_589_nm": 1.89, "refractive_index_at_589_nm_by_polarisation": {"at 22° from c": 1.86, "along b": 1.87, "at 53° from a": 1.95}, "birefringence_at_long_wavelengths": 0.077, "birefringence_at_589_nm": 0.088, "abbe_number": 36, "onset_of_direct_absorption_at_1_per_μm_eV": 4.82, "onset_above_band_gap_eV": 0.02, "onset_of_direct_absorption_at_10_per_μm_eV": 5.2, "direct_absorption_at_589_nm_per_μm": 0, "efficiency_of_an_ideal_solar_cell_0.5_μm_thick_by_direct_absorption_percent": 0.0}, "ground_state": {"method": "r²SCAN", "program": "dft", "energy_above_hull_meV_per_atom": 0, "magnetic_order": "none"}, "notes_on_the_results": {"notes": ["Every transition is moved up by 1.27 eV, which makes the least direct gap 4.82 eV, as in HSE06. That is also its band gap, to within 0.02 eV.", "The transition across r²SCAN's least direct gap, at Γ, is weak: its Kane energy 2|p|²/m is 0.33 eV, as a mean over polarisations. The first transition at that point whose mean Kane energy is 1 eV or more lies 1.38 eV higher.", "Some polarisation reaches 1 per μm at 4.82 eV, and at 5.03 eV all of them do, a spread of 0.20 eV. The first polarisation lies perpendicular to the bc plane and the last along b, 90° apart.", "Up to 12 eV, the mean ε₂, smoothed, has peaks of 2.7 at 6.3 eV, 3.0 at 8.6 eV, 3.4 at 9.5 eV and 3.1 at 11.3 eV."]}, "run_times": {"this_property": ["HSE06 single point with band energies (28 atoms, 20 k-points, bands at 5 k-points): 86 s on 16 vCPUs (AMD EPYC).", "r²SCAN single point with independent-particle optics, 2 runs (28 atoms, 48 k-points): 81 s (1 k-point for the optics, 78 empty bands) and 18 min (111 empty bands) on 4 vCPUs (AMD EPYC).", "Together these used 1.7 vCPU-hours."]}}